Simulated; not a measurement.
{"formula": "Sc2Po3", "space_group": "C2/m", "property": "relaxed structure and formation energy", "method": {"name": "r²SCAN+rVV10", "program": "our DFT code", "known_error": "On compounds with a large volume per atom in our tests, it missed measured formation enthalpies by 0.06 eV per atom and volumes by 1.7% on average."}, "notes": ["A learned potential took the relaxation's first steps, and DFT finished it. No distortion of lower symmetry was looked for, except any that an order of spins or orbitals brings, so the crystal may be unstable against one.", "The values with spin–orbit coupling rest on a further run, with no atom moved. All the others leave it out. In our tests on six compounds, our DFT code and VASP differed by 0.01 eV per atom on average in the coupling's effect on the formation energy.", "The hull is built from a list of measured and predicted phases of these elements, in the same method. Most of those were relaxed by a learned potential and then loosely by DFT, which in a few left the potential's cell as it was.", "In our tests the cohesive energies of 22 transition metals missed by 0.4 eV per atom on average, and a compound carries its elements' errors in proportion.", "Without spin–orbit coupling, which lowers free atoms of Tl, Pb, Bi and Po, the cohesive energy is too high.", "The density takes Po's mass number as 209.", "A label such as Sc1 counts that element's sites, in the structure's order.", "Nearly all the compounds of Po from which the hull is built are copies of like elements' compounds, so a missing competing phase is likelier than usual.", "Polonium has no stable isotope, so this crystal is radioactive."], "caution": "Some of these results are doubtful; see the notes after them.", "structure": {"cell": {"a": 7.293, "b": 12.627, "c": 7.343, "beta": 109.58}, "sites": [["Sc", "2a", 0, 0, 0], ["Sc", "2d", 0, 0.5, 0.5], ["Sc", "4g", 0, 0.3371, 0], ["Po", "4i", 0.2424, 0, 0.7402], ["Po", "8j", 0.249, 0.3318, 0.7459]], "relaxed_in": "r²SCAN+rVV10", "before_relaxation": {"source": "a guess, made by putting other elements into another crystal's structure, with its cell estimated from like compounds, by learned potentials and a fit to DFT's volumes", "space_group": "C2/m", "cell": {"a": 7.377, "b": 12.76, "c": 7.406, "beta": 109.53}, "sites": [["Sc", "2a", 0, 0, 0], ["Sc", "2d", 0, 0.5, 0.5], ["Sc", "4g", 0, 0.338, 0], ["Po", "4i", 0.2452, 0, 0.7419], ["Po", "8j", 0.2493, 0.3331, 0.7504]]}}, "values": {"formation_energy_eV_per_atom": -1.111, "energy_above_hull_meV_per_atom": 0, "cohesive_energy_eV_per_atom": 4.26, "band_gap_eV": 0.0, "states_at_fermi_level_per_eV_per_atom": 0.02, "unenhanced_sommerfeld_coefficient_mJ_per_K2_per_mol_of_atoms": 0.05, "density_g_per_cm3": 7.47, "volume_Å3_per_atom": 31.86, "magnetic_order": "none", "formation_energy_with_spin_orbit_eV_per_atom": -1.001, "band_gap_with_spin_orbit_eV": 0.0, "states_at_fermi_level_with_spin_orbit_per_eV_per_atom": 0.17, "dimensions_of_bonding": 3, "is_polar": false, "nearest_neighbours_Å": {"Sc–Po": 2.98}, "neighbours": {"Sc1": "6 Po (2 at 3.00 and 4 at 3.01 Å) [octahedron]", "Sc2": "6 Po at 2.98 Å [octahedron]", "Sc3": "6 Po (2 at 3.00, 2 at 3.01 and 2 at 3.02 Å) [octahedron]", "Po1": "4 Sc (1 at 2.98 and 3 at 3.00 Å)", "Po2": "4 Sc (1 at 2.98, 2 at 3.01 and 1 at 3.02 Å)"}, "lowest_mixture_of_other_formulas": [{"formula": "Sc5Po8", "space_group": "C2/m", "share_of_atoms": 0.65, "formation_energy_eV_per_atom": -1.058, "structure_is_by_analogy": true}, {"formula": "Sc3Po4", "space_group": "C2/m", "share_of_atoms": 0.35, "formation_energy_eV_per_atom": -1.114, "structure_is_by_analogy": true}], "energy_above_that_mixture_meV_per_atom": -34}, "notes_on_the_results": {"notes": ["The states at the Fermi level are averaged over about 0.1 eV. Its bands overlap so little that this average may be what gives it most of them, so they and the Sommerfeld coefficient are only rough.", "The formation energy is relative to hcp Sc (ferromagnetic in r²SCAN+rVV10, unlike the real metal; the moments lower that metal by about 40 meV per Sc atom) and simple cubic Po.", "Another structure of this formula, one built by analogy with a form of Sc₂Te₃, in space group P-1, lies 4 meV per atom below the crystal, which counts as a tie, and has nearly the same volume.", "The relaxed crystal is itself among the listed phases, one built by analogy with a form of Sc₂S₃.", "No lower state came from starting with parallel spins.", "Any gap is under 0.05 eV, as the valence and conduction bands touch or nearly do.", "With spin–orbit coupling it has no gap, as the valence and conduction bands overlap by at least 0.79 eV. Without it there is none, as they touch.", "Its bands, in r²SCAN+rVV10, touch or overlap only slightly, and that functional can close a real gap."]}, "run_times": {"relaxation_and_ground_state": ["The learned potential PET-MAD, first guess at the structure, which DFT may not use (10 atoms): 7 s on 4 vCPUs (AMD EPYC).", "Our DFT code, r²SCAN+rVV10 single point, 2 runs (10 atoms): 38 s (96 k-points, light settings) and 85 s (32 k-points, spin-polarised) on 4 vCPUs (Intel Xeon).", "Our DFT code, r²SCAN+rVV10 single point, 3 runs (10 atoms): from 14 s to 23 s (both of those: 96 k-points, spin-polarised, light settings) on 16 vCPUs (Intel Xeon), summing to 58 s.", "Our DFT code, r²SCAN+rVV10 relaxation (10 atoms, 5×5×5 k-mesh, 10 steps): 2.0 min on 16 vCPUs (Intel Xeon).", "Our DFT code, r²SCAN+rVV10 single point with band energies, 2 runs (10 atoms, 160 k-points): 22 s (bands at 28 k-points) and 59 s (bands at 241 k-points) on 16 vCPUs (Intel Xeon).", "Our DFT code, r²SCAN+rVV10 single point with density of states (10 atoms, 63 k-points, 504-point k-mesh for the density of states): 21 s on 16 vCPUs (Intel Xeon).", "Our DFT code, r²SCAN+rVV10+SOC single point with density of states (10 atoms, 63 k-points, 504-point k-mesh for the density of states): 3.0 min on 16 vCPUs (AMD EPYC).", "Our DFT code, r²SCAN+rVV10+SOC single point with band energies (10 atoms, 63 k-points, bands at 11 k-points): 1.9 min on 16 vCPUs (Intel Xeon).", "Together these used 2.7 vCPU-hours."]}}